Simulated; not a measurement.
{"material": "5 layers of WS₂, stacked as AbA CaC BcB CbC BaB", "series": ["5 layers of WS₂: the stacking changes"], "method": "Plane-wave PAW DFT in VASP, with static nuclei and a dipole correction, for a free-standing stack. It's relaxed in r²SCAN+rVV10 at 380 eV and 12×12 k-points, and again in each of rev-vdW-DF2, optB86b-vdW and LDA, on that method's own lattice. The lattice is the lone layer's. HSE06-D3(BJ) gives single points on the r²SCAN+rVV10 structures, at 350 eV and 6×6 k-points. Levels are generalised Kohn–Sham ones, on the mesh and the lines of symmetry, or for HSE06 on its mesh and at the main method's edges and valleys. Spin–orbit coupling is left out unless it's named, and starts with spin were tried in r²SCAN+rVV10. Each layer's type of structure is assumed, and it may never have been made in that form. The stacking is chosen, and keeps its threefold symmetry. It needn't be the lowest. The FFT grids are set by hand, so that compared runs share them, and VASP warns wherever one is under its accurate size.", "definitions": "A stacking's letters are its planes' sites from the bottom, with capitals for the anions and a space between layers. Two layers are parallel if the sites run the same way from the first plane of each to its second. The binding energy is against the layers alone on the same lattice, per area of one interface, and a spacing is between the facing planes of atoms. The potential's step is the electrostatic potential in the vacuum above less that below, and so is positive where the dipole points up. An electron's vacuum level is that much higher below than above. The polarisation is the dipole per area, which is ε₀ times the step. The moved electrons are those that cross the middle of a gap as the layers are put together.", "known_errors": ["Against measurements, r²SCAN+rVV10's mean absolute error, as a share of their mean, is 16% for the steps of BN's and four dichalcogenides' parallel stacks of 2 to 6 layers (chiefly Wang et al., arXiv:2108.07659, and Cao et al., arXiv:2407.20303; 14 values, mostly too low; 18% in changes between like cases, with 13 of 16 the right way; mark met); 0.3% for hexagonal layers' lattice constants, against their bulk crystals' (11 values, mostly too high; 2.2% in changes between like cases, with 53 of 53 the right way; mark met); 1.6% for the distances between layers' middles, against their bulk crystals' (13 values, mostly too high; 3.4% in changes between like cases, with 67 of 67 the right way; mark met). The marks are our own, and were set beforehand.", "r²SCAN+rVV10's steps are 10% off measured ones in bilayers and 20% in thicker stacks, for BN and dichalcogenides. It puts MoS₂'s above those of WS₂, MoSe₂ and WSe₂, where the one study of all four puts it lowest.", "The LDA has no long-range dispersion. Its binding energies in an early sample of bilayers differ from r²SCAN+rVV10's by 34% (144 cases, mostly below, and 50% at worst).", "Band edges and gaps weren't checked against measurements. These methods' gaps, HSE06's included, are usually under a free layer's quasiparticle gap."], "layers": [{"layer": "WS₂", "structure": "trigonal prismatic (H)", "r²SCAN+rVV10": {"own_lattice_constant_A": 3.173, "strain_percent": 0.0, "size_of_its_own_step_V": 0.0}}], "each_layer_against_the_one_below": ["parallel", "parallel", "antiparallel", "parallel"], "lattice_constant_A": {"r²SCAN+rVV10": 3.173, "rev-vdW-DF2": 3.17, "optB86b-vdW": 3.168, "LDA": 3.131}, "binding_energy_meV_per_A2": {"r²SCAN+rVV10": 22.42, "LDA": 12.23}, "spacings_from_the_bottom_A": {"r²SCAN+rVV10": [3.128, 3.118, 3.127, 3.128], "rev-vdW-DF2": [3.051, 3.05, 3.056, 3.051], "optB86b-vdW": [3.067, 3.065, 3.074, 3.067], "LDA": [2.938, 2.944, 2.95, 2.939]}, "potential's_step_mV": {"r²SCAN+rVV10": 55.3, "rev-vdW-DF2": 61.1, "optB86b-vdW": 57.7, "LDA": 78.6, "HSE06-D3(BJ)": 49.7}, "methods_agree_on_its_sign": "yes", "polarisation_pC_per_m": {"r²SCAN+rVV10": 0.49, "rev-vdW-DF2": 0.541, "optB86b-vdW": 0.511, "LDA": 0.696, "HSE06-D3(BJ)": 0.44}, "rise_of_the_mean_potential_at_the_atoms_from_each_layer_to_the_next_mV": {"r²SCAN+rVV10": [61.0, 55.1, -0.4, -60.4], "rev-vdW-DF2": [68.9, 60.7, -0.1, -68.3], "rev-vdW-DF2 with spin–orbit coupling": [68.5, 60.1, -0.1, -67.7], "optB86b-vdW": [64.4, 57.2, -0.1, -63.8], "LDA": [90.8, 77.7, 0.0, -90.0], "HSE06": [54.8, 49.3, -0.2, -54.2]}, "electrons_moved_up_across_each_gap_1e12_per_cm2": {"r²SCAN+rVV10": [-1.72, -1.68, 0.01, 1.71]}, "gap_eV": {"r²SCAN+rVV10": 1.235, "rev-vdW-DF2": 1.059, "rev-vdW-DF2 with spin–orbit coupling": 0.98, "optB86b-vdW": 1.091, "LDA": 0.928, "HSE06": 1.693}, "valence_and_conduction_edges_against_the_vacuum_above_eV": {"r²SCAN+rVV10": [-5.348, -4.113], "rev-vdW-DF2": [-5.388, -4.329], "rev-vdW-DF2 with spin–orbit coupling": [-5.382, -4.403], "optB86b-vdW": [-5.356, -4.265], "LDA": [-5.314, -4.386], "HSE06": [-5.549, -3.856]}, "their_places": {"r²SCAN+rVV10": ["Γ, with 13%, 38%, 31%, 15% and 4% on the layers from the bottom", "0.53 of the way from Γ to K, with 3%, 15%, 39%, 35% and 8% on the layers from the bottom"], "rev-vdW-DF2 with spin–orbit coupling": ["Γ, with 14%, 40%, 29%, 14% and 3% on the layers from the bottom", "0.53 of the way from Γ to K, with 7%, 27%, 51%, 14% and 2% on the layers from the bottom"], "HSE06": ["Γ, with 12%, 36%, 32%, 16% and 4% on the layers from the bottom", "0.53 of the way from Γ to K, with 3%, 15%, 38%, 34% and 9% on the layers from the bottom"]}, "r²SCAN+rVV10_structure": {"cell_A": [[2.7482, -1.5867, 0.0], [2.7482, 1.5867, 0.0], [0.0, 0.0, 43.0]], "fractional_positions": {"S": "0.0000 0.0000 0.1727; 0.0000 0.0000 0.2455; 0.6667 0.6667 0.3182; 0.6667 0.6667 0.3910; 0.3333 0.3333 0.4635; 0.3333 0.3333 0.5363; 0.6667 0.6667 0.6090; 0.6667 0.6667 0.6818; 0.3333 0.3333 0.7546; 0.3333 0.3333 0.8274", "W": "0.3333 0.3333 0.2091; 0.0000 0.0000 0.3546; 0.6667 0.6667 0.4999; 0.3333 0.3333 0.6454; 0.0000 0.0000 0.7910"}}, "run_times": ["r²SCAN+rVV10 relaxation in VASP, 3 runs (3 atoms): 62 to 98 s each on 8 vCPUs (AMD EPYC).", "r²SCAN+rVV10 relaxation in VASP (15 atoms): 763 s on 16 vCPUs (AMD EPYC).", "r²SCAN+rVV10 single point and bands in VASP (15 atoms): 541 s on 32 vCPUs (AMD EPYC).", "rev-vdW-DF2 relaxation in VASP, 3 runs (3 to 15 atoms): 80 to 340 s each on 8 vCPUs (AMD EPYC).", "rev-vdW-DF2 single point and bands in VASP (15 atoms): 257 s on 16 vCPUs (AMD EPYC).", "rev-vdW-DF2 single point and bands with spin–orbit coupling in VASP (15 atoms): 873 s on 32 vCPUs (AMD EPYC).", "optB86b-vdW relaxation in VASP, 3 runs (3 to 15 atoms): 68 to 498 s each on 8 vCPUs (AMD EPYC).", "optB86b-vdW single point and bands in VASP (15 atoms): 361 s on 16 vCPUs (AMD EPYC).", "LDA relaxation in VASP, 3 runs (3 to 15 atoms): 35 to 640 s each on 8 vCPUs (AMD EPYC).", "LDA single point and bands in VASP (15 atoms): 232 s on 16 vCPUs (AMD EPYC).", "r²SCAN+rVV10 single points with spin in VASP (15 atoms): 814 s on 16 vCPUs (AMD EPYC).", "r²SCAN+rVV10 single points of the layers, together and alone, in VASP (15 atoms): 373 s on 16 vCPUs (Intel Xeon).", "HSE06-D3(BJ) single point in VASP (15 atoms): 1,128 s on 32 vCPUs (Intel Xeon)."]}